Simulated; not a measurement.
{"formula": "Mg2TiO4", "space_group": "C2", "property": "refractive index and optical absorption", "method": {"name": "r²SCAN by independent particles, moved to HSE06's gap, without excitons, local fields, phonons or spin–orbit coupling", "program": "dft", "known_error": "In our tests on 54 crystals with direct gaps over 1.2 eV, it missed the refractive index measured below the gap by 3% on average, while Abbe numbers were about a quarter too high, and absorption near the edge was often only half the measured."}, "notes": ["The onsets share the error of HSE06's gap. In our tests on 35 oxides of early transition metals to which it gave over 4 eV, HSE06's gap was always wider than the measured one, mostly an edge of absorption, by 1.0 eV on average.", "The remaining notes are on the crystal's structure and ground state.", "In a wide-gap oxide of Ti, V, Nb, Ta, Mo or W, the gap in r²SCAN is typically 0 to 15% below the measured edge of absorption, by our tests."], "structure": {"cell": {"a": 16.804, "b": 11.95, "c": 5.976, "beta": 90.09}, "sites": [["Mg", "2a", 0, 0, 0], ["Mg", "2b", 0, 0.4987, 0.5], ["Mg", "4c", 0.0624, 0.7483, 0.7468], ["Mg", "4c", 0.063, 0.2484, 0.7439], ["Mg", "4c", 0.125, 0.3739, 0.2531], ["Mg", "4c", 0.1249, 0.8751, 0.2491], ["Mg", "4c", 0.1867, 0.001, 0.7594], ["Mg", "4c", 0.1877, 0.5002, 0.7539], ["Mg", "4c", 0.2488, 0.2496, 0.5021], ["Ti", "2a", 0, 0.4921, 0], ["Ti", "2b", 0, 0.9926, 0.5], ["Ti", "4c", 0.1248, 0.1254, 0.2479], ["Ti", "4c", 0.1252, 0.6236, 0.265], ["Ti", "4c", 0.2478, 0.7565, 0.9972], ["O", "4c", 0.001, 0.3876, 0.2378], ["O", "4c", 0.0009, 0.8879, 0.2636], ["O", "4c", 0.008, 0.116, 0.26], ["O", "4c", 0.0085, 0.6161, 0.2397], ["O", "4c", 0.1166, 0.5043, 0.0174], ["O", "4c", 0.1181, 0.0049, 0.4853], ["O", "4c", 0.1214, 0.0062, 0.0301], ["O", "4c", 0.1238, 0.5058, 0.4747], ["O", "4c", 0.1273, 0.7428, 0.4713], ["O", "4c", 0.1277, 0.2435, 0.472], ["O", "4c", 0.1322, 0.2432, 0.0167], ["O", "4c", 0.1326, 0.7452, 0.014], ["O", "4c", 0.2413, 0.6324, 0.2358], ["O", "4c", 0.2421, 0.1333, 0.2429], ["O", "4c", 0.2491, 0.3616, 0.2376], ["O", "4c", 0.2489, 0.8607, 0.2356]], "relaxed_in": "r²SCAN", "starting_structure": "a calculated one from the Alexandria database"}, "values": {"refractive_index_at_long_wavelengths": 1.93, "electronic_permittivity": 3.71, "refractive_index_at_589_nm": 1.97, "refractive_index_at_589_nm_by_polarisation": {"at 34° from a": 1.95, "along b": 1.97, "at 34° from c": 1.99}, "birefringence_at_long_wavelengths": 0.038, "birefringence_at_589_nm": 0.043, "abbe_number": 31, "onset_of_direct_absorption_at_1_per_μm_eV": 5.11, "onset_above_band_gap_eV": 0.03, "onset_of_direct_absorption_at_10_per_μm_eV": 5.42, "direct_absorption_at_589_nm_per_μm": 0, "efficiency_of_an_ideal_solar_cell_0.5_μm_thick_by_direct_absorption_percent": 0.0}, "measured": ["Measured on Mg2TiO4 (cubic, Fd-3m): refractive index 1.959 (at 589 nm)."], "ground_state": {"method": "r²SCAN", "program": "dft", "energy_above_hull_meV_per_atom": 10, "magnetic_order": "none"}, "notes_on_the_results": {"notes": ["Every transition is moved up by 1.27 eV, which makes the least direct gap 5.09 eV, as in HSE06. That is also its band gap, to within 0.02 eV.", "The transition across r²SCAN's least direct gap, at Γ, is weak: its Kane energy 2|p|²/m is 0.20 eV, as a mean over polarisations. That is summed over the 3 transitions within about 0.03 eV of the lowest. The first transition at that point whose mean Kane energy is 1 eV or more lies 0.69 eV higher.", "The polarisations' onsets lie close together: their spread, from where one reaches 1 per μm to where all do, is 0.06 eV.", "Up to 12 eV, the mean ε₂, smoothed by 0.1 eV, has peaks of 5.2 at 5.9 eV and 7.3 at 8.7 eV."]}, "run_times": {"this_property": ["HSE06 single point with band energies (56 atoms, 12 k-points, bands at 4 k-points): 75 s on 32 vCPUs (Intel Xeon).", "r²SCAN single point with independent-particle optics (56 atoms, 32 k-points, 16-point k-mesh for the optics, 405 bands, k·p interpolation between the k-points): 2.0 min on 16 vCPUs (Intel Xeon).", "r²SCAN single point with independent-particle optics (56 atoms, 32 k-points, 1 k-point for the optics, 127 empty bands): 92 s on 16 vCPUs (Intel Xeon).", "Together these used 97 vCPU-minutes."]}}